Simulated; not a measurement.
{"formula": "Tb2Pd2Sn", "space_group": "P4/mbm", "property": "orbital make-up of the electronic states", "method": {"name": "r²SCAN, with Löwdin's projections of the states", "program": "our DFT code", "known_error": "In our tests on 61 crystals, our DFT code and VASP agreed within 0.05 eV on a centre and 1 point on a share nine times in ten, but another choice of orbitals often changes a share by 10 to 60% of itself, and typically moves a centre by 0.1 eV, or by 0.3 for an early metal's d and 0.7 for a metal's p."}, "notes": ["Our DFT code projects the states on free atoms' orbitals, made orthogonal by Löwdin's method, and our own script averages over energy, so counts and shares are approximate.", "A shell's centre is the mean energy of the middle 80% of its filled states, over all its element's atoms, and its marks are the means around their 10% and 90% points. Its count includes its share of the bonds, so a formally empty shell has one too.", "Energies are from the Fermi level, and states are counted down to −12 eV, or −17 for Tb 5d, Sn 5s and Sn 5p. A shell may have gaps between its marks, so its centre is a mean and needn't be a level. Weight in a distant band can pull a mark far out, and the centre too.", "Densities of states are of both spins, and are converged to about 5%, except beside narrow peaks and in dips. Those at the Fermi level are averaged over about 0.1 eV, so beside a steep edge they take in its tail.", "The rest of the states lies in shells that aren't named, such as most elements' outer s, or in no orbital, as between the atoms. Most metals' empty p shells aren't projected on, so their neighbours' counts and shares take in part of that weight.", "The d shell of Tb is wide enough to take in part of the neighbours' states, so its weight in the filled states and at the Fermi level can be too high.", "These states are calculated without spin–orbit coupling, which would split Sn 5p.", "The remaining notes are on the crystal's structure and ground state.", "Tb is calculated as trivalent, with its 4f electrons held in the core, so their moment and levels are left out. Its PAW file is pslibrary's, regenerated with an added f projector that was set by agreement with VASP.", "The ground state's values with spin–orbit coupling are our DFT code's without it, plus the changes that VASP finds in r²SCAN, since our DFT code can't add it with our PAW files that hold 4f electrons in the core."], "caution": "The crystal's structure or ground state is in some doubt; see the notes after the results.", "values": {"filled_shells": {"Tb 5d": {"electrons_per_atom": 2.1, "centre_eV": -2.63, "lower_mark_eV": -5.3, "upper_mark_eV": -0.4}, "Pd 4d": {"electrons_per_atom": 9.3, "centre_eV": -3.51, "lower_mark_eV": -4.4, "upper_mark_eV": -2.3}, "Sn 5s": {"electrons_per_atom": 1.4, "centre_eV": -7.57, "lower_mark_eV": -8.6, "upper_mark_eV": -3.0}, "Sn 5p": {"electrons_per_atom": 2.9, "centre_eV": -2.61, "lower_mark_eV": -4.7, "upper_mark_eV": -0.6}}, "states_at_the_fermi_level_per_eV_per_atom": 0.5, "mean_states_per_eV_per_atom_in_ranges_from_the_fermi_level": {"−1.5 to 0 eV": 0.47, "−0.3 to 0 eV": 0.45, "0 to 0.3 eV": 0.59, "0 to 1.5 eV": 0.47}, "shares_at_the_fermi_level_percent": {"Tb 5d": 54, "Sn 5p": 16, "Pd 4d": 10, "Sn 5s": 1, "the rest": 19}, "states_at_the_fermi_level_per_eV_per_atom_of_its_element": {"Tb 5d": 0.68, "Pd 4d": 0.13, "Sn 5s": 0.034, "Sn 5p": 0.4}}, "structure": {"cell": {"a": 7.675, "c": 3.72}, "sites": [["Tb", "4g", 0.1748, 0.6748, 0], ["Pd", "4h", 0.3728, 0.8728, 0.5], ["Sn", "2b", 0, 0, 0.5]], "relaxed_in": "r²SCAN", "starting_structure": "a calculated one from the Open Quantum Materials Database"}, "ground_state": {"method": "r²SCAN", "program": "our DFT code", "energy_above_hull_meV_per_atom": 0, "magnetic_order_without_4f_moments": "none"}, "notes_on_the_results": {"notes": ["Within 1.5 eV of the Fermi level the density of states, per eV and atom and averaged over about 0.1 eV, is highest (0.69) at the upper end of that range. Within 1.5 eV of the Fermi level it is lowest (0.31) at +1.20 eV.", "The remaining notes are on the crystal's structure and ground state.", "Learned potentials relaxed some other structures of this formula and put them higher, and DFT didn't calculate them, so one may still be lower."]}, "run_times": {"this_property": ["Our DFT code, r²SCAN single point with density of states (10 atoms, 250 k-points, 1,458-point k-mesh for the density of states): 22 s on 16 vCPUs (AMD EPYC)."]}}